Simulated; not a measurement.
{"series": "NH3* + Cl* → NH2* + HCl* on Rh(211)", "what_changes": "the layer that covers the face", "about": "These values are gathered from the members' own records, and the series may have further members that aren't given here. A pair of members is compared in the methods that have both. The methods disagree on it if two put it in opposite orders, each by more than any stated margin, and it's otherwise too close to tell if one is within that margin. Signs are counted likewise. A percentage is null where the mean size is within the margin. Agreement between methods doesn't show that they're right.", "quantities": [{"quantity": "the top above the reactants, in eV", "methods_and_checks": ["Plane-wave PAW DFT. rev-vdW-DF2 made the structures and vibrations, from starts that learned potentials proposed, and r²SCAN+rVV10, optB88-vdW and RPBE are single points on those structures. optB88-vdW is close kin to rev-vdW-DF2, so their agreement shows little. RPBE has no dispersion, so it binds large fragments too weakly, to the slab and to each other. A star marks what is adsorbed. Energies are electronic, with no zero-point energy unless they say so. PET-MAD ran with D3 dispersion. A covered cell keeps its whole layer, and no barrier to getting through that is counted. Against 15 barriers of small molecules on Ru, Rh, Ir and NiAl, derived from measurements (three are those of functionals that match molecular beams, one of them RPBE), the mean absolute error was 0.41 eV (46% of the mean size) in rev-vdW-DF2, 0.50 (55%) in r²SCAN+rVV10, 0.35 (39%) in optB88-vdW and 0.16 (18%) in RPBE. On average rev-vdW-DF2 put the 7 from the gas 0.56 eV (77%) too low, the 5 splittings on the surface 0.29 eV (31%) too low and the 3 recombinations 0.28 eV (22%) too high. In rev-vdW-DF2, 29 differences between them of over 0.2 eV (0.87 on average) were 58% off, and 86% had the right sign. So rev-vdW-DF2 missed our pass mark (0.2 eV and 25%, with differences under 50% off and 85% right in sign). RPBE met it. Trends between faces are barely tested. No measured case had a halogen, a precursor or a large ligand, or was on Mo or a silicide. That check is of clean faces. Among spectators only two values were checked, water's binding among O on Ru and CO's barrier to burning among O on Rh (with 0.44 of a layer, against the measured 0.5), and the mean absolute error was 0.18 eV (20% of the mean size) in rev-vdW-DF2, 0.33 (37%) in r²SCAN+rVV10, 0.18 (21%) in optB88-vdW and 0.27 (30%) in RPBE. These are too few for a pass."], "members": [{"member": "none", "note": "On the lowest proposed path DFT couldn't converge this step's saddle, so the barrier is only an estimate, which may be too high or too low.", "r²SCAN+rVV10": 1.92, "RPBE": 2.03}, {"member": "Cl*, 6 in the cell, or 5.6 a nm²", "note": "Its own record lists doubts. ", "rev-vdW-DF2": 1.65, "r²SCAN+rVV10": 1.81, "optB88-vdW": 1.59, "RPBE": 1.56}]}]}